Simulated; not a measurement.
{"step": "Mo((CH3)3CN)2Cl2* → Mo(CH3C(CH2)(CH3)N)((CH3)3CN)Cl2* + H*", "covered_by": "NH*, 16 in the cell, or 9.1 a nm²", "face": "Mo(110)", "about": "Part of a network of reactions for the thermal atomic layer deposition of Mo on itself. The slab was cut from the crystal at rev-vdW-DF2's lattice (a = 3.149 Å), and is 6.7 Å thick, with its lowest 50% of atoms held. In rev-vdW-DF2's tests of this slab with Cl, CO and an adatom, a finer k-mesh than the energies' moved an energy of adsorption by up to 0.03 eV (1.5%), a wider cell (where the site was the same) by 0.02 eV (0.8%), and more held layers by 0.02 eV (0.9%), where the percentages are of those energies' mean size. ", "method": "Plane-wave PAW DFT in our DFT code. rev-vdW-DF2 made the structures and vibrations, from starts that learned potentials proposed, and r²SCAN+rVV10, optB88-vdW and RPBE are single points on those structures. optB88-vdW is close kin to rev-vdW-DF2, so their agreement shows little. RPBE has no dispersion, so it binds large fragments too weakly, to the slab and to each other. A star marks what is adsorbed. Energies are electronic, with no zero-point energy unless they say so. PET-MAD ran with D3 dispersion. The slab is Mo100, with its lowest 50 atoms held, in a cell of 1.75 nm² by 25 Å, with a dipole correction. Its k-mesh is 2×2 shifted for structures and 3×3 for energies, which are extrapolated from a Gaussian smearing of 0.2 eV. Each energy had a search for lower electronic states. rev-vdW-DF2's also tested for a magnet, and the other methods have spin only where it found one. In a bond or a structure the slab's atoms are marked (s) and the layer's (l), and z is from the slab's highest atom under the layer alone. Atoms count as bonded within 1.22 times the sum of their covalent radii plus 0.1 Å, and hollows of different stacking aren't told apart. Wavenumbers are with the slab held still, so by the reduced mass the stretch of a bond to one of its atoms is too low, by up to about half where that atom is much the lighter. The layer is held still too, so the stretch of a heavy atom's bond to one of its light atoms can be several times too low. The layer's copies are spectators, and whatever the equation names is added to them. Every structure has that same count, which stay whole on the slab but are arranged anew, and its energy is taken against the layer alone, as its own search arranged it, which needn't be the lowest way. What is added can squeeze the spectators into the rest of a small cell, which can cost more than on a wide face at this coverage. Only a metal atom that is added, bare or in a complex, may bond to spectators, and not if one of its ligands is their like. Any other bond to one counts as another species, and so as another step. Whether such a layer would form, or last at a process's temperature, isn't tested here. Each reactant and product is at its lowest found, in a cell of its own with the whole layer. But Mo((CH3)3CN)2Cl2* was sought by landing the free molecule, so a lower form may lie behind a barrier. A path may pass through such a form, and the values still count from the given one.", "the_layer_alone_in_rev-vdW-DF2": {"copies_by_their_bonds": {"N to 3 Mo": 11, "N to 4 Mo": 5}}, "search": "The learned potential PET-MAD began 18 scans and 40 guesses with the bonds half made, tried tops in 112 further arrangements of the spectators, and refined the lowest. A further search put DFT's top on the clean face among the spectators. Another search began from a low pose of Mo((CH3)3CN)2Cl2* that DFT had relaxed. DFT tried only the lowest few paths, and a lower one may exist. Moves between sites, of the spectators too, are taken to be faster than the step.", "known_errors": ["Against 15 barriers of small molecules on Ru, Rh, Ir and NiAl, derived from measurements (three are those of functionals that match molecular beams, one of them RPBE), the mean absolute error was 0.41 eV (46% of the mean size) in rev-vdW-DF2, 0.50 (55%) in r²SCAN+rVV10, 0.35 (39%) in optB88-vdW and 0.16 (18%) in RPBE. On average rev-vdW-DF2 put the 7 from the gas 0.56 eV (77%) too low, the 5 splittings on the surface 0.29 eV (31%) too low and the 3 recombinations 0.28 eV (22%) too high. In rev-vdW-DF2, 29 differences between them of over 0.2 eV (0.87 on average) were 58% off, and 86% had the right sign. So rev-vdW-DF2 missed our pass mark (0.2 eV and 25%, with differences under 50% off and 85% right in sign). RPBE met it. Trends between faces are barely tested. No measured case had a halogen, a precursor or a large ligand, or was on Mo or a silicide.", "In all 26 whole reactions that were checked against tabulated enthalpies (of metal halides, carbonyls and RuO₄), all four methods put the way from the gaseous precursor to the film too far uphill, by a mean 1.6 to 1.9 eV a molecule (47% to 57% of the mean size). Their spread doesn't show this error, and how it's shared among the steps is unknown.", "That check is of clean faces. Among spectators only two values were checked, water's binding among O on Ru and CO's barrier to burning among O on Rh (with 0.44 of a layer, against the measured 0.5), and the mean absolute error was 0.18 eV (20% of the mean size) in rev-vdW-DF2, 0.33 (37%) in r²SCAN+rVV10, 0.18 (21%) in optB88-vdW and 0.27 (30%) in RPBE. These are too few for a pass.", "A lower arrangement may exist. A fragment that is no step's reactant has seldom had such a start.", "Of 161 random states and tops on covered faces, a search twice as long from another seed found one lower by over 0.1 eV for 29 (18%), by 1.12 eV at most, and only a higher one for 25. It found one for 1 of the 2 that had none.", "In 14 random cases with no spin in the narrower cells, VASP's r²SCAN+rVV10 gave the saddles' heights over their two ends within 0.008 eV of this program's on average (1.0% of their mean size), and 0.04 eV at worst."], "outcome": "The top is a saddle that was converged on DFT's forces, with a negative curvature along its mode. DFT relaxations from its two sides gave the structures before and after it. Those could stop at 0.05 eV/Å, so either may be a shelf and no true minimum.", "top_above_the_reactants_eV": {"covered": {"rev-vdW-DF2": 0.98, "r²SCAN+rVV10": 0.99, "optB88-vdW": 1.12, "RPBE": 1.25, "range": "0.27 eV, 25% of their mean size (0.14 eV without RPBE)"}, "clean": {"rev-vdW-DF2": 0.7, "r²SCAN+rVV10": 0.73, "optB88-vdW": 0.81, "RPBE": 0.86}}, "top_above_the_free_molecule_eV": {"covered": {"rev-vdW-DF2": -2.4, "r²SCAN+rVV10": -3.08, "optB88-vdW": -2.32, "RPBE": 1.75, "range": "4.83 eV, 202% of their mean size (0.76 eV without RPBE)", "signs": "differ, but only by RPBE's"}, "clean": {"rev-vdW-DF2": -4.83, "r²SCAN+rVV10": -5.39, "optB88-vdW": -4.73, "RPBE": -1.46}}, "rise_of_the_top_from_the_clean_face_eV": {"rev-vdW-DF2": 2.43, "r²SCAN+rVV10": 2.31, "optB88-vdW": 2.41, "RPBE": 3.21, "range": "0.90 eV, 35% of their mean size (0.12 eV without RPBE)", "signs": "agree"}, "entrance": "PET-MAD pressed the molecule through the layer onto the slab and lifted it off in several ways, and DFT relaxed only the highest point of the lowest one or two, with the height of its centre held and springs that keep its bonds from stretching far, which can raise it. A point whose layer then moved by over 0.8 Å is passed over, so the easiest way in may be lower. It lay 3.2 Å from the slab, and at -0.63 eV against the free molecule in rev-vdW-DF2. So no clear barrier over the gas was seen, but the potential may hide one further in. The layer moved by up to 0.4 Å in that relaxation, so a point further in may lie higher.", "rates": {"about": "By transition-state theory, at kT/h over the highest in free energy of the top and the two sides, with no tunnelling, diffusion or count of equivalent paths. Where two fragments meet, a constant is per site, and is to be multiplied by both coverages. The adsorbate's atoms vibrate harmonically on a rigid slab, with imaginary modes and those under 50 cm⁻¹ raised to that, which understates the entropy of what is loosely bound. They leave out the layer's own vibrations and the entropy of its arrangements. The products apart have no energy here, so no rise to them is counted.", "°C": [200, 300, 400], "forward": {"rev-vdW-DF2_zero_point_change_to_the_top_eV": -0.15, "rev-vdW-DF2_prefactor_over_the_top_at_300_°C_per_s": "4.0e+12", "log10_rate_constant_per_s": {"rev-vdW-DF2": [3.7, 5.3, 6.4], "r²SCAN+rVV10": [3.6, 5.2, 6.4], "optB88-vdW": [2.3, 4.1, 5.4], "RPBE": [0.8, 2.9, 4.4], "range": [2.9, 2.4, 2.0], "range_without_RPBE": [1.4, 1.2, 1.0]}}, "from_the_gas": {"about": "Of an ideal gas that is trapped at every collision, and then either leaves or takes this step, on 15 sites a nm². It assumes a free way to where the path begins, which may be a ready hole in the layer, so the real chance may be orders of magnitude lower.", "collisions_per_site_and_s_at_10_Pa": [4600.0, 4200.0, 3900.0], "log10_chance_per_collision_if_the_way_in_is_free": {"rev-vdW-DF2": [0.0, 0.0, 0.0], "r²SCAN+rVV10": [0.0, 0.0, 0.0], "optB88-vdW": [0.0, 0.0, 0.0], "RPBE": [-26.8, -23.7, -21.4], "range": [26.8, 23.7, 21.4], "range_without_RPBE": [0.0, 0.0, 0.0]}}}, "in_rev-vdW-DF2": {"apart": {"Mo((CH3)3CN)2Cl2*": "Mo to 3 Mo; N to 1 Mo (×2); Cl to 3 Mo"}, "along_the_path": {"before": {"eV_against_the_top_on_the_structures_mesh": -0.96, "parting_C2–H4_Å": 1.11, "bonded": "Mo to 3 Mo; N to 1 Mo (×2); Cl to 3 Mo"}, "top": {"eV_against_the_top_on_the_structures_mesh": 0.0, "parting_C2–H4_Å": 1.53, "bonded": "Mo to 3 Mo; C to 1 Mo; H to 3 Mo; N to 1 Mo (×2); Cl to 3 Mo"}, "after": {"eV_against_the_top_on_the_structures_mesh": -0.3, "parting_C2–H4_Å": 2.01, "bonded": "Mo to 3 Mo; C to 2 Mo; H to 1 Mo; H to 3 Mo; N to 1 Mo (×2); Cl to 2 Mo"}}, "at_the_top": {"bonds_to_the_slab_Å": {"Mo1–Mo(s)": [2.53, 2.73, 2.87], "C2–Mo(s)": [2.64], "H4–Mo(s)": [1.87, 1.96, 2.14], "N15–Mo(s)": [2.02], "N29–Mo(s)": [2.04], "Cl30–Mo(s)": [2.54, 2.59, 2.96]}, "own_bonds_Å": {"C2–C6": 1.54, "C6–C7": 1.54, "C6–C11": 1.54, "Mo1–N15": 1.93, "C6–N15": 1.46, "C16–C20": 1.54, "C20–C21": 1.54, "C20–C25": 1.53, "Mo1–N29": 1.94, "C20–N29": 1.49, "Mo1–Cl30": 2.66, "Mo1–Cl31": 2.42}, "bader_charge_e": -1.95, "bader_charges_e": {"Mo1": 1.23, "C2": -0.21, "C6": 0.39, "C7": 0.02, "C11": 0.01, "N15": -1.14, "C16": -0.01, "C20": 0.35, "C21": 0.01, "C25": 0.02, "N29": -1.12, "Cl30": -0.58, "Cl31": -0.64}, "work_function_eV": {"the_layer_alone": 3.08, "with_it": 3.36}, "wavenumbers_cm-1": "923i 72 78 87 99 109 119 129 139 148 169 184 189 197 202 209 215 221 249 251 261 268 275 284 298 302 317 374 397 413 424 470 483 497 531 574 608 661 774 813 892 894 897 907 919 930 972 990 998 1001 1009 1077 1145 1153 1157 1178 1186 1198 1280 1327 1328 1333 1350 1361 1369 1411 1418 1423 1424 1431 1434 1435 1445 1453 1458 1489 2922 2931 2931 2935 2937 2940 2971 2991 3002 3004 3006 3009 3017 3022 3036 3051 3064", "to_the_nearest_spectators_Å": ["H26–H(l) 1.92", "H3–H(l) 2.02", "H13–H(l) 2.05"], "structure_Å": "Mo1 0.00 0.00 2.04; C2 -0.53 -4.29 2.22; H3 -1.63 -4.26 2.32; H4 -0.48 -5.12 0.93; H5 -0.20 -5.22 2.71; C6 0.00 -3.03 2.93; C7 -0.92 -2.79 4.14; H8 -0.91 -3.68 4.80; H9 -0.60 -1.92 4.73; H10 -1.96 -2.60 3.81; C11 1.43 -3.22 3.46; H12 1.70 -2.37 4.11; H13 2.14 -3.26 2.63; H14 1.50 -4.14 4.07; N15 -0.02 -1.92 1.98; C16 1.48 0.59 4.59; H17 0.55 1.17 4.54; H18 1.96 0.83 5.56; H19 1.23 -0.48 4.61; C20 2.44 0.94 3.44; C21 2.75 2.45 3.54; H22 3.24 2.80 2.63; H23 1.82 3.02 3.67; H24 3.39 2.64 4.42; C25 3.72 0.12 3.60; H26 4.40 0.34 2.77; H27 4.22 0.36 4.56; H28 3.50 -0.95 3.58; N29 1.83 0.62 2.12; Cl30 -0.29 2.64 2.01; Cl31 -1.99 0.25 3.40; Mo(s) -0.73 0.79 -0.25; Mo(s) 0.00 -1.77 -0.03; Mo(s) 1.97 0.77 0.09; Mo(s) -1.87 -4.14 -0.05; Mo(s) -1.05 -6.86 -0.18; Mo(s) 0.82 -4.29 -0.12; Mo(s) -1.65 3.41 0.01; Mo(s) 1.10 3.29 -0.07; H(l) 6.14 -0.20 2.14; H(l) -2.82 -5.85 1.96; H(l) 4.02 -2.61 2.14"}}, "notes": ["In RPBE the reactant lies above the free molecule at this structure, so barriers and rates from that state mean little there."], "doubts": ["Some of these results are doubtful; see the notes after them."], "notes_on_the_results": {"doubts": ["In rev-vdW-DF2 1 of 5 starts of Mo((CH3)3CN)2Cl2* on the clean face didn't stay as they were. The lowest of those became Mo((CH3)3CN)2Cl* + Cl*, 0.01 eV below the given state, which may be short-lived.", "On PET-MAD 58 of 112 starts of Mo((CH3)3CN)2Cl2* on the clean face broke up, so it may split as it lands. Its state is only the lowest that stayed whole."]}, "run_times": ["a search for a fragment's layers with the learned potential PET-MAD (158 atoms): 1,638 s on 16 vCPUs (AMD EPYC).", "anneals by molecular dynamics, and relaxations with a learned potential, and not DFT (132 atoms): 91 s on one shared H100.", "relaxations with a learned potential, and not DFT (132 atoms): 2 s on one shared H100.", "rev-vdW-DF2 relaxation of a slab in our DFT code, 5 runs (132 atoms): 108 to 255 s each on 16 vCPUs (AMD EPYC, Intel Xeon).", "rev-vdW-DF2 single point on a slab in our DFT code, with a search for lower electronic states, 3 runs (132 atoms): 90 to 723 s each on 16 vCPUs (AMD EPYC).", "a search for a fragment's poses with the learned potential PET-MAD (131 atoms): 2,173 s on 16 vCPUs (AMD EPYC).", "a search for a step's saddles with the learned potential PET-MAD, 5 runs (131 to 163 atoms): 231 to 2,061 s each on 16 vCPUs (AMD EPYC).", "a search for a fragment's poses among spectators with the learned potential PET-MAD (163 atoms): 2,045 s on 16 vCPUs (Intel Xeon).", "rev-vdW-DF2 search for a saddle and its ends in our DFT code, with the learned potential PET-MAD choosing the steps, 4 runs (163 atoms): 895 to 3,965 s each on 16 vCPUs (AMD EPYC, Intel Xeon).", "r²SCAN+rVV10 single point on a slab in our DFT code, with a search for lower electronic states, 2 runs (132 to 163 atoms): 445 to 503 s each on 16 vCPUs (AMD EPYC, Intel Xeon).", "optB88-vdW single point on a slab in our DFT code, with a search for lower electronic states, 2 runs (132 to 163 atoms): 171 to 181 s each on 16 vCPUs (AMD EPYC, Intel Xeon).", "RPBE single point on a slab in our DFT code, with a search for lower electronic states, 2 runs (132 to 163 atoms): 142 to 169 s each on 16 vCPUs (AMD EPYC, Intel Xeon).", "a run of our DFT code that needed more memory (163 atoms): 466 s on 16 vCPUs (Intel Xeon).", "rev-vdW-DF2 single point on a slab in our DFT code, with a search for lower electronic states (163 atoms): 481 s on 32 vCPUs (Intel Xeon).", "rev-vdW-DF2 force constants of an adsorbate by finite differences in our DFT code, 6 runs (163 atoms): 1,582 to 3,923 s each on 16 vCPUs (Intel Xeon)."]}